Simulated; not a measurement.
{"formula": "SnBiAsS", "space_group": "Pmm2", "property": "orbital make-up of the electronic states", "method": {"name": "r²SCAN+rVV10, with Löwdin's projections of the states", "program": "our DFT code", "known_error": "In our tests on 61 crystals, our DFT code and VASP agreed within 0.05 eV on a centre and 1 point on a share nine times in ten, but another choice of orbitals often changes a share by 10 to 60% of itself, and typically moves a centre by 0.1 eV, or by 0.3 for an early metal's d and 0.7 for a metal's p."}, "notes": ["Our DFT code projects the states on free atoms' orbitals, made orthogonal by Löwdin's method, and our own script averages over energy, so counts and shares are approximate.", "A shell's centre is the mean energy of the middle 80% of its filled states, over all its element's atoms, and its marks are the means around their 10% and 90% points. Its count includes its share of the bonds, so a formally empty shell has one too.", "Energies are from the Fermi level, and states are counted down to −17 eV. A shell may have gaps between its marks, so its centre is a mean and needn't be a level. Weight in a distant band can pull a mark far out, and the centre too.", "Densities of states are of both spins, and are converged to about 5%, except beside narrow peaks and in dips. Those at the Fermi level are averaged over about 0.1 eV, so beside a steep edge they take in its tail.", "The rest of the states lies in shells that aren't named, such as most elements' outer s, or in no orbital, as between the atoms.", "These states are calculated without spin–orbit coupling, which would split Bi 6p and Sn 5p."], "structure": {"cell": {"a": 4.09, "b": 5.862, "c": 4.353}, "sites": [["Sn", "1a", 0, 0, 0], ["Bi", "1d", 0.5, 0.5, 0.4945], ["As", "1b", 0, 0.5, 0.0665], ["S", "1c", 0.5, 0, 0.5892]], "relaxed_in": "r²SCAN+rVV10", "starting_structure": "a calculated one from the Alexandria database"}, "values": {"filled_shells": {"Sn 5s": {"electrons_per_atom": 1.8, "centre_eV": -6.44, "lower_mark_eV": -10.2, "upper_mark_eV": -1.3}, "Sn 5p": {"electrons_per_atom": 1.8, "centre_eV": null, "lower_mark_eV": null, "upper_mark_eV": -1.4}, "Bi 6s": {"electrons_per_atom": 1.9, "centre_eV": -11.25, "lower_mark_eV": -13.9, "upper_mark_eV": -5.1}, "Bi 6p": {"electrons_per_atom": 2.6, "centre_eV": null, "lower_mark_eV": null, "upper_mark_eV": -1.3}, "As 4s": {"electrons_per_atom": 1.7, "centre_eV": -11.09, "lower_mark_eV": -13.3, "upper_mark_eV": -5.9}, "As 4p": {"electrons_per_atom": 3.6, "centre_eV": -3.4, "lower_mark_eV": -7.8, "upper_mark_eV": -1.2}, "S 3p": {"electrons_per_atom": 4.6, "centre_eV": -3.98, "lower_mark_eV": -6.8, "upper_mark_eV": -2.0}}, "states_at_the_fermi_level_per_eV_per_atom": 0.063, "mean_states_per_eV_per_atom_in_ranges_from_the_fermi_level": {"−1.5 to 0 eV": 0.27, "−0.3 to 0 eV": 0.035, "0 to 0.3 eV": 0.11, "0 to 1.5 eV": 0.41}, "shares_at_the_fermi_level_percent": {"Bi 6p": 33, "As 4p": 19, "Sn 5p": 18, "S 3p": 9, "Sn 5s": 7, "As 4s": 3, "Bi 6s": 2, "the rest": 9}, "states_at_the_fermi_level_per_eV_per_atom_of_its_element": {"Sn 5s": 0.018, "Sn 5p": 0.044, "Bi 6s": 0.004, "Bi 6p": 0.084, "As 4s": 0.008, "As 4p": 0.048, "S 3p": 0.023}}, "ground_state": {"method": "r²SCAN+rVV10", "program": "our DFT code", "energy_above_hull_meV_per_atom": 75, "magnetic_order": "none"}, "notes_on_the_results": {"notes": ["Part of Sn 5p lies far down, among the s bands, which pull its lower mark down to −13.0 eV, and can pull its centre too, which comes out at −4.71 eV, so neither is given as a value.", "Part of Bi 6p lies far down, among the s bands, which pull its lower mark down to −10.3 eV, and can pull its centre too, which comes out at −4.14 eV, so neither is given as a value.", "Within 1.5 eV of the Fermi level the density of states, per eV and atom and averaged over about 0.1 eV, is highest (0.55) at +1.05 eV. Within 1.5 eV of the Fermi level it is lowest (0.034) at −0.20 eV.", "The remaining notes are on the crystal's structure and ground state.", "Spin–orbit coupling takes the ground state's density of states at the Fermi level from 0.06 to 0.09 per eV per atom."]}, "run_times": {"this_property": ["Our DFT code, r²SCAN+rVV10 single point with density of states (4 atoms, 432 k-points, 2,640-point k-mesh for the density of states): 38 s on 16 vCPUs (Intel Xeon)."]}}